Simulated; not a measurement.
{"formula": "TlPbAsF6", "space_group": "P3", "property": "refractive index and optical absorption", "method": {"name": "r²SCAN+rVV10 by independent particles, moved to HSE06's gap, without excitons, local fields, phonons or spin–orbit coupling", "program": "dft", "known_error": "In our tests on 54 crystals with direct gaps over 1.2 eV, it missed the refractive index measured below the gap by 3% on average, while Abbe numbers were about a quarter too high, and absorption near the edge was often only half the measured."}, "notes": ["Local fields would lower the index and the absorption most for light polarised perpendicular to its layers. In our tests on four layered semiconductors, that index less the one within the layers was 0.2 to 0.6 too high, so a large birefringence may be half the real one, and a small one many times too small or of the wrong sign. If p, d or f levels of Tl and Pb form a band edge, spin–orbit coupling mixes them, which can shrink the spread between polarisations.", "The onsets share the error of HSE06's gap. In our tests on ten halides of Tl or Pb, HSE06 without spin–orbit coupling missed the measured gap by 0.3 eV on average, either way.", "In our tests on five halides of Tl or Pb, HSE06's gap with the coupling was 0.4 to 1.0 eV narrower than the measured one.", "The remaining notes are on the crystal's structure and ground state.", "Without spin–orbit coupling, the gap in r²SCAN+rVV10 of a halide of Tl or Pb is typically about 10% too narrow.", "With spin–orbit coupling a gap in r²SCAN+rVV10 is usually too narrow, so it needn't be nearer the real one than the gap without."], "caution": "Some of these results are doubtful; see the notes after them.", "structure": {"cell": {"a": 6.534, "c": 3.898}, "sites": [["Tl", "1a", 0, 0, 0], ["Pb", "1b", "1/3", "2/3", 0.4268], ["As", "1c", "2/3", "1/3", 0.6838], ["F", "3d", 0.0676, 0.4148, 0.8375], ["F", "3d", 0.4241, 0.2882, 0.4133]], "relaxed_in": "r²SCAN+rVV10", "starting_structure": "a calculated one from the Alexandria database"}, "values": {"refractive_index_at_long_wavelengths": 1.82, "electronic_permittivity": 3.32, "refractive_index_at_589_nm": 1.86, "birefringence_at_long_wavelengths": 0.009, "birefringence_at_589_nm": 0.004, "abbe_number": 30, "onset_of_direct_absorption_at_1_per_μm_eV": 4.79, "onset_above_band_gap_eV": 0.0, "onset_of_direct_absorption_at_10_per_μm_eV": 4.85, "direct_absorption_at_589_nm_per_μm": 0, "efficiency_of_an_ideal_solar_cell_0.5_μm_thick_by_direct_absorption_percent": 0.0}, "ground_state": {"method": "r²SCAN+rVV10", "program": "dft", "energy_above_hull_meV_per_atom": 40, "magnetic_order": "none"}, "notes_on_the_results": {"notes": ["Every transition is moved up by 0.82 eV, which makes the least direct gap 4.79 eV, as in HSE06. That is also its band gap, to within 0.02 eV.", "The transition across r²SCAN+rVV10's least direct gap, at A, is allowed: its Kane energy 2|p|²/m is 1.16 eV, as a mean over polarisations (0.00 across c and 3.5 along c).", "Some polarisation reaches 1 per μm at 4.79 eV, and at 5.61 eV all of them do, a spread of 0.82 eV. By axis, it is first reached at 5.61 eV across c and 4.79 eV along c.", "Up to 12 eV, the mean ε₂, smoothed by 0.1 eV, has peaks of 1.2 at 5.0 eV, 4.5 at 6.6 eV and 4.7 at 8.2 eV.", "Spin–orbit coupling, which is left out, narrows the least direct gap by 0.20 eV, and may move the onsets by as much."]}, "run_times": {"this_property": ["HSE06 single point with band energies (9 atoms, 36 k-points, bands at 5 k-points): 29 s on 16 vCPUs (Intel Xeon).", "r²SCAN+rVV10 single point with independent-particle optics (9 atoms, 144 k-points, 73 bands, k·p interpolation between the k-points): 56 s on 4 vCPUs (Intel Xeon).", "r²SCAN+rVV10 single point with independent-particle optics (9 atoms, 144 k-points, 1 k-point for the optics, 18 empty bands): 37 s on 4 vCPUs (Intel Xeon).", "Together these used 14 vCPU-minutes."]}}